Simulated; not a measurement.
{"what": "Modifying a surface, as before an etch: OH replaced by F, on AlN(10-10), with one OH on each top Al and one H on each top N", "coverage": "1 exchange in the cell, which is 1.1 per nm², or 1/6 for each (1×1) cell of the unreconstructed face", "series": "The coverage changes, through 1, 2, 4 and 6 in the cell.", "method": "Plane-wave PAW DFT in our DFT code, with a smooth cutoff centred on 570 eV, a Γ-centred 2×2 mesh, a dipole correction, and Gaussian smearing of 0.02 eV, extrapolated to zero. Slabs and gases were relaxed in r²SCAN+rVV10. RPBE, rev-vdW-DF2 and HSE06 are single points on the r²SCAN+rVV10 structures and lattice, and of those only rev-vdW-DF2 has dispersion. The cell keeps the untreated lattice, so a modified layer can be strained. Energies have no zero-point, thermal or spin–orbit terms, and none is a barrier. Each slab's energy had a search for lower electronic states, spin-polarised ones included (a lighter one in HSE06). Each gas is the lowest of a few shapes, in each functional's own lowest spin, which needn't be the measured ground state.", "starting_surface": "Al₄₈H₂₄N₄₈O₁₂, over 92.6 Å². The slab was cut from the bulk crystal, with 4 bilayers and the same ending on its back. That and the lowest 2 bilayers are held. The best arrangements from annealing with the learned potential PET-MAD-S were at most 0.01 eV lower in DFT.", "search": "Basin hopping with short anneals, on the learned potentials PET-MAD-XS and PET-MAD-S (1.6), which have no spin, tried 5,142 structures, with the added atoms on the surface, in its bonds and beneath it. The lowest structures with other added elements were also tried here, first on a learned potential. The surface's own atoms could move, but none was added or lost beyond the exchange, which fixes only the net composition. A structure didn't count if a molecule had come off (but for a hydride that hydrogen bonds hold), if two like added atoms had bonded, if one lay among the held atoms, or if it stood over 6 Å above the starting top. DFT calculated 7 of them and relaxed 4, with PET-MAD-S choosing the optimiser's steps. The lowest in this cell needn't be the real surface's form, nor one that it can reach.", "known_errors": "This surface's values haven't been checked against measurements. On elemental metals, r²SCAN+rVV10 overbound 14 measured adatoms by a mean 12% of their bonds (0.41 eV), and RPBE erred by 5%. Against nine measured enthalpies of reactions among main-group gases, the bare electronic energies were off by a mean 2% (0.16 eV) in r²SCAN+rVV10, 8% in RPBE, 5% in rev-vdW-DF2 and 2% in HSE06. Against four of tungsten's fluorides, which also lack spin–orbit coupling, r²SCAN+rVV10 overbound by a mean 7% (0.9 eV). Removal energies haven't been checked against measurements, and aren't etch rates. They can jump by several eV between coverages, with how well the hole heals. Of about 1,600 whose remaining atoms another calculation also reached, a fifth were over 10% lower with the rest in its lowest known form. RPBE's removal energies can be far below the others'. In one test each on Si, TiN and HfO₂, relaxing the slabs in RPBE at its own volume raised them by 1, 5 and 19% (up to 0.65 eV), which closed under a fifth of that difference. A second search, twice as hard and from another seed, ended over 0.05 eV a cell above or below the first in 3 of 78 plain overlayers, and in 33 of 76 rebuilt layers. Those 33 differed by a median 3% of the mean reaction energy (0.04 eV), and four by over 10%. On the same structures and one k-point, VASP differed from our DFT code by a mean 0.7% in both 173 reaction energies (0.01 eV) and 100 removal energies (0.03 eV).", "lowest_structure_in_r²SCAN+rVV10": "The added atoms lie on the surface, and break none of its back bonds.", "reaction_energies_eV (negative is downhill)": [{"reaction": "OH(surface) + HF(g) → F(surface) + H₂O(g)", "mean_from_the_starting_surface": {"r²SCAN+rVV10": -0.44, "RPBE": -0.51, "rev-vdW-DF2": -0.41, "HSE06": -0.46}, "methods_on_its_sign": "they agree, but in r²SCAN+rVV10 the starting surface's own lower form could account for its being downhill"}, {"reaction": "OH(surface) + 1/2 F₂(g) → F(surface) + 1/2 O₂(g) + 1/2 H₂(g)", "mean_from_the_starting_surface": {"r²SCAN+rVV10": -0.77, "RPBE": -0.85, "rev-vdW-DF2": -0.69, "HSE06": -0.75}, "methods_on_its_sign": "they agree, but in r²SCAN+rVV10 the starting surface's own lower form could account for its being downhill"}], "the_modified_layer": {"about": "All in r²SCAN+rVV10, as means over each group. For the surface's own atoms, two numbers are the values before and after the modification. Bonds are judged by distance. A back bond joins two of the starting surface's atoms, other than H and terminal groups, and counts as broken once it's 25% longer or another atom has gone into it. ICOHP (more negative for a stronger covalent bond, and not a bond energy) and the bond order ICOBI come from our DFT code's own, still provisional projection, and compare only between bonds of the same elements. Bader's charges are left out where their basins are in doubt. Löwdin's depend on the projection, and show only trends.", "added_atoms": [{"atoms": "1 F, bonded to 1 Al", "height_over_those_Å": 1.59, "Bader_charge_e": -0.9, "Löwdin_charge_e": -0.54, "F–Al": {"length_Å": 1.68, "ICOHP_eV": -7.49, "ICOBI": 0.59}}], "lowest_and_highest_added_atom_over_the_starting_top_Å": [-0.59, -0.59], "mean_distance_to_the_nearest_like_added_atom_Å": {"F": 9.95}, "the_surface's_atoms": [{"atoms": "1 Al, bonded to 1 F of the added atoms", "rise_Å": -0.02, "Bader_charge_e": [2.52, 2.53], "change_of_Löwdin_charge_e": 0.06, "back_bonds_an_atom": {"before": 3.0, "kept": 3.0}, "kept_back_bonds": {"to": "N", "length_Å": [1.893, 1.884], "ICOHP_eV": [-5.43, -5.52], "ICOBI": [0.576, 0.587]}}], "broken_back_bonds_in_the_cell": 0}, "levels_eV": {"about": "The edges are the highest filled and lowest empty levels on the mesh, from the vacuum over the top face. The whole slab's are often states of its untreated back, so the upper half's take only levels with a third or more of their weight above about the starting slab's middle, and can jump by 1 eV or more as a level crosses that share. They are a thin slab's, which may be surface states, and aren't the bulk's ionisation energy or electron affinity.", "edges": {"r²SCAN+rVV10": {"before": {"whole_slab": [-6.93, -1.84], "upper_half": [-6.93, -1.84]}, "after": {"whole_slab": [-7.16, -2.06], "upper_half": [-7.16, -2.06]}}, "HSE06": {"before": {"whole_slab": [-7.52, -1.68], "upper_half": [-7.52, -1.68]}, "after": {"whole_slab": [-7.76, -1.9], "upper_half": [-7.76, -1.9]}}}, "rise_of_the_vacuum_level_over_the_held_atoms'_potential": {"r²SCAN+rVV10": 0.24, "RPBE": 0.23, "rev-vdW-DF2": 0.23, "HSE06": 0.24}}, "other_structures": {"others_that_r²SCAN+rVV10_relaxed_to_within_0.01_to_0.2_eV_a_cell": 1}, "structure": {"about": "Relaxed in r²SCAN+rVV10, in Cartesian Å, and without its 90 deepest atoms.", "cell": [[10.556, 0.0, 0.0], [-4.685, 8.773, 0.0], [0.0, 0.0, 33.0]], "added": ["F 0.70 8.21 14.73"], "others": ["H -1.34 7.12 15.38", "H 6.56 5.64 15.33", "H 3.84 4.19 15.32", "H 1.16 2.75 15.30", "H 9.08 1.31 15.27", "O 3.13 3.80 14.80", "O 5.86 5.24 14.80", "O 0.44 2.35 14.79", "O -1.98 6.70 14.79", "O 8.36 0.90 14.79", "H 1.88 6.36 14.05", "H 4.20 1.99 14.03", "H 6.94 3.45 14.03", "H -0.88 4.91 14.03", "H 1.46 0.54 14.02", "H 4.60 7.86 14.02", "Al 8.04 1.44 13.18", "Al 5.68 5.83 13.17", "Al 2.95 4.36 13.17", "Al -2.14 7.29 13.17", "Al 0.21 2.90 13.17", "Al 0.59 8.75 13.15", "N 2.05 6.04 13.09", "N 4.40 1.65 13.09", "N 7.14 3.11 13.08", "N 4.80 7.50 13.08", "N -0.68 4.57 13.08", "N 1.66 0.19 13.08", "N 6.92 0.21 12.27", "N 4.58 4.60 12.25", "N 7.32 6.06 12.25", "N 1.85 3.14 12.24", "Al 3.13 7.33 12.24", "Al 5.47 2.94 12.24", "N -0.51 7.52 12.24", "N -0.89 1.68 12.24", "Al 8.20 4.40 12.23", "Al 0.38 5.87 12.23", "Al 2.73 1.48 12.23", "Al 10.54 0.02 12.23"]}, "second_code": {"method": "r²SCAN+rVV10 single points on the same structures, in our DFT code and in VASP (600 eV), in eV. Both use one k-point, so they compare the codes and aren't converged values.", "OH(surface) + HF(g) → F(surface) + H₂O(g)": {"our DFT code": -0.44, "VASP": -0.43}}, "run_times": ["r²SCAN+rVV10 relaxation of the starting surface in our DFT code, with other functionals' single points (132 atoms): 352 s on 16 vCPUs (AMD EPYC).", "r²SCAN+rVV10 relaxations of a gas in our DFT code, with other functionals' single points, 5 runs (2 to 3 atoms): 29 to 1,851 s each on 8 vCPUs (AMD EPYC).", "relaxations with the treatment undone, on the learned potential PET-MAD-S (1.6): 521 s on 16 vCPUs (Intel Xeon).", "HSE06 single points in our DFT code, from r²SCAN+rVV10's states, 2 runs (131 to 132 atoms): 348 to 659 s each on 32 vCPUs (AMD EPYC, AMD EPYC 9755).", "basin hopping on the learned potentials PET-MAD-XS and PET-MAD-S (1.6), 2 runs (131 atoms): 1,196 to 1,205 s each on 16 vCPUs (Intel Xeon).", "r²SCAN+rVV10 relaxations of a coverage's candidates in our DFT code, with other functionals' single points (131 atoms): 1,632 s on 16 vCPUs (Intel Xeon).", "relaxations with a learned potential, and not DFT, 2 runs (131 atoms): 1 s each on one shared H100.", "a look for atoms to remove, on the learned potential PET-MAD-S (1.6): 2 s on 16 vCPUs (AMD EPYC).", "single point with r²SCAN+rVV10 in our DFT code, 2 runs (131 to 132 atoms): 37 to 77 s each on 16 vCPUs (AMD EPYC, Intel Xeon)."]}